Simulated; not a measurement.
{"formula": "Ti3Co20B6", "space_group": "Fm-3m", "property": "orbital make-up of the electronic states", "method": {"name": "r²SCAN, with Löwdin's projections of the states", "program": "our DFT code", "known_error": "In our tests on 61 crystals, our DFT code and VASP agreed within 0.05 eV on a centre and 1 point on a share nine times in ten, but another choice of orbitals often changes a share by 10 to 60% of itself, and typically moves a centre by 0.1 eV, or by 0.3 for an early metal's d and 0.7 for a metal's p."}, "notes": ["Our DFT code projects the states on free atoms' orbitals, made orthogonal by Löwdin's method, and our own script averages over energy, so counts and shares are approximate.", "A shell's centre is the mean energy of the middle 80% of its filled states, over all its element's atoms, and its marks are the means around their 10% and 90% points. Its count includes its share of the bonds, so a formally empty shell has one too.", "Energies are from the Fermi level, and states are counted down to −12 eV, or −17 for Ti 3d and B 2p. A shell may have gaps between its marks, so its centre is a mean and needn't be a level. Weight in a distant band can pull a mark far out, and the centre too.", "Densities of states are of both spins, and are converged to about 5%, except beside narrow peaks and in dips. Those at the Fermi level are averaged over about 0.1 eV, so beside a steep edge they take in its tail.", "The rest of the states lies in shells that aren't named, such as most elements' outer s, or in no orbital, as between the atoms. Most metals' empty p shells aren't projected on, so their neighbours' counts and shares take in part of that weight.", "The remaining notes are on the crystal's structure and ground state.", "r²SCAN puts the magnetic metals Cr, Fe and Co too low in energy beside many of their compounds, so one that has been made can seem unstable, most of all where that element is among its competing phases.", "r²SCAN can give a metal moments that are too large, or that the real one lacks, and can choose the wrong order."], "structure": {"cell": {"a": 10.459}, "sites": [["Ti", "4a", 0, 0, 0], ["Ti", "8c", 0.25, 0.25, 0.25], ["Co", "32f", 0.383, 0.383, 0.383], ["Co", "48h", 0, 0.1735, 0.1735], ["B", "24e", 0.2686, 0, 0]], "relaxed_in": "r²SCAN", "starting_structure": "a calculated one from the Materials Project"}, "values": {"filled_shells": {"Ti 3d": {"electrons_per_atom": 2.9, "centre_eV": -2.54, "lower_mark_eV": -5.1, "upper_mark_eV": -0.7}, "Co 3d": {"electrons_per_atom": 7.8, "centre_eV": -2.58, "lower_mark_eV": -4.8, "upper_mark_eV": -0.7}, "B 2p": {"electrons_per_atom": 2.9, "centre_eV": -4.61, "lower_mark_eV": -6.7, "upper_mark_eV": -1.7}}, "states_at_the_fermi_level_per_eV_per_atom": 0.58, "mean_states_per_eV_per_atom_in_ranges_from_the_fermi_level": {"−1.5 to 0 eV": 0.96, "−0.3 to 0 eV": 0.64, "0 to 0.3 eV": 0.77, "0 to 1.5 eV": 0.71}, "shares_at_the_fermi_level_percent": {"Co 3d": 75, "Ti 3d": 9, "B 2p": 7, "the rest": 10}, "states_at_the_fermi_level_per_eV_per_atom_of_its_element": {"Ti 3d": 0.5, "Co 3d": 0.62, "B 2p": 0.18}}, "ground_state": {"method": "r²SCAN", "program": "our DFT code", "energy_above_hull_meV_per_atom": 77, "magnetic_order": "ferromagnetic"}, "notes_on_the_results": {"notes": ["Within 1.5 eV of the Fermi level the density of states, per eV and atom and averaged over about 0.1 eV, is highest (1.77) at the lower end of that range. Within 1.5 eV of the Fermi level it is lowest (0.54) at +1.00 eV."]}, "run_times": {"this_property": ["Our DFT code, r²SCAN single point with density of states (29 atoms, 6×6×6 k-mesh, 11×11×11 k-mesh for the density of states, spin-polarised): 1.9 min on 16 vCPUs (AMD EPYC)."]}}